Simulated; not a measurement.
{"formula": "Pd14AuIn", "space_group": "Amm2", "property": "Bader charges", "method": {"name": "r²SCAN, with Bader's analysis of the density", "program": "our DFT code", "known_error": "In our tests on over 100 crystals, our DFT code's and VASP's mean charges of an element differed by 0.01 e in the median, and by about 0.3 e at most, in perchlorates, where our DFT code's match a calculation with all the electrons."}, "notes": ["Sites are numbered by element in the order of the structure's list, and are given only where an element's atoms differ by 0.05 e or more.", "A Bader charge is not an oxidation state: in a salt it's usually smaller, and in an alloy it also counts how the atoms share the space.", "Our own script averages the atoms' charges, and gives any maximum of the density on a bond between two like atoms of a non-metal or metalloid to those atoms.", "Electrons between the atoms, as in an electride, count as an atom's unless the density has a maximum there.", "The values leave out spin–orbit coupling."], "caution": "The crystal's structure or ground state is in some doubt; see the notes after the results.", "structure": {"cell": {"a": 9.151, "b": 5.598, "c": 9.608}, "sites": [["Pd", "2a", 0, 0, 0.0003], ["Pd", "2a", 0, 0, 0.5], ["Pd", "4c", 0.2473, 0, 0.167], ["Pd", "4c", 0.2485, 0, 0.6674], ["Pd", "4d", 0, 0.25, 0.2499], ["Pd", "4e", 0.5, 0.2491, 0.0852], ["Pd", "8f", 0.2475, 0.2493, 0.918], ["Au", "2b", 0.5, 0, 0.335], ["In", "2b", 0.5, 0, 0.8351]], "relaxed_in": "r²SCAN", "starting_structure": "a calculated one from the Alexandria database"}, "values": {"mean_charges_e": {"Pd": -0.05, "Au": -0.27, "In": 0.92}, "charges_of_unlike_sites_e": {"Pd1": -0.01, "Pd2": -0.01, "Pd3": 0.0, "Pd4": -0.07, "Pd5": -0.01, "Pd6": -0.12, "Pd7": -0.06}, "mean_basin_volumes_Å3": {"Pd": 15.3, "Au": 17.4, "In": 13.9}}, "ground_state": {"method": "r²SCAN", "program": "our DFT code", "energy_above_hull_meV_per_atom": 34, "magnetic_order": "ferromagnetic", "kind_of_order_is_decided_in_this_method": false}, "notes_on_the_results": {"notes": ["The remaining notes are on the crystal's structure and ground state.", "The magnetic order is undecided, since the lowest states are too close to rank with confidence. DFT often gives a metal weak moments that the real one lacks, so this one's may not be real."]}, "run_times": {"this_property": ["Our DFT code, r²SCAN single point with Bader charges (16 atoms, 960 k-points, spin-polarised): 7.8 min on 16 vCPUs (Intel Xeon)."]}}